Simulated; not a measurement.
{"material": "amorphous SiO₂/largely crystalline HfO₂ with an oxide layer of Gd", "family": "dipole layers between amorphous silica and largely crystalline hafnia", "design": {"dopant": "Gd", "codopant": null, "share": 50}, "added_cations_1e14_per_cm2": {"Gd": 7.26}, "method": "Learned potentials made this structure. NEP89 quenched the two films, and PET-MAD relaxed them, and then, with every mass set to 25 u, melted the middle of the stack at 5000 K, held it at 3200 K for 4.5 ps, cooled it to 1400 K in 9 ps and then to 100 K, and relaxed it. r²SCAN in VASP at 420 eV (PAW, Γ point, dipole correction) then relaxed it for up to 12 steps, towards 0.12 eV/Å. Atoms tagged 0 stayed where the potentials put them, and those tagged 2 moved as one body. A threshold shift is the vacuum step of a blank, which is the same stack with a layer of HfO₂, less this stack's. The learned potential is poor for open 4f shells, so it melted Y in place of Gd, and only the DFT relaxation tells the two apart. There Gd is trivalent, with its 4f electrons held in the core, so their levels are left out of the gap. Our DFT code has no PAW file of Eu, Gd or Yb with 4f in the core, so VASP calculated these cells. The undoped ones are our DFT code's.", "check_against_measurements": "This method missed its check: for six elements, differences between mean shifts were 0.32 V off, where 0.25 was allowed and predicting no change gives 0.44. That supports a large change's direction, and not its size. The other quantities are unchecked. Measured with Gd alone, in other stacks: about −0.35 V from a cap of unknown dose, though +0.11 V without the gate's silicon overlayer (Caraveo-Frescas et al., Applied Physics Letters, 2012).", "limits": "There is no silicon channel, gate metal or fixed charge, and the layer was put at the interface by hand. The potentials have no explicit long-range electrostatics. PET-MAD's energies favour large dipoles more than r²SCAN's do, so it probably exaggerates differences between layers. The slab's free faces can set its gap. The melt's height is fixed by an assumed volume for each oxide, which the added thickness mostly repeats.", "note": "This is one small glass. Its step scatters from glass to glass by 0.6 to 1.2 V, depending on the layer, so only the mean of many is a prediction. A state's shares are of its weight inside VASP's PAW spheres, and another division would give other shares.", "zero_of_the_shifts": "The blank only adds HfO₂ to HfO₂, which should shift nothing, yet its vacuum step lies 0.26 ± 0.05 V from that of the stack with no layer, for an unknown cause. So the zero of these shifts is unsure by about that much, and those from the blank were mostly more negative than the measured ones.", "threshold_shift_of_all_cells_V": {"mean": -0.396, "standard_error": 0.07, "cells": 127, "mean_from_the_stack_with_no_layer": -0.132}, "r2SCAN": {"vacuum_step_hafnia_less_silica_eV": 0.274, "slab_gap_eV": 3.37, "highest_filled_state_shares": {"O": 0.95, "Si": 0.0, "Hf": 0.05, "Gd": 0.0}, "lowest_empty_state_shares": {"O": 0.3, "Si": 0.07, "Hf": 0.27, "Gd": 0.36}, "threshold_shift_V": -1.29, "largest_force_left_eV_per_angstrom": 0.062, "dopants": {"Gd": {"effective_coordination_number": 5.15, "oxygen_bond_angstrom": 2.272, "share_of_its_oxygens_on_Si": 0.47, "share_of_its_oxygens_on_Hf": 0.59}}, "Si_O_Si_bridges": 41, "oxygens_on_one_Si": 14, "O_O_bonds": 0}, "structure_from_the_learned_potentials": {"cell_angstrom": [10.5, 10.5, 29.0], "elements": "O Si O O O Si Si Si Si O O Si O O O O Si O O O O O O Si O Si O O O O O Si O O O O Si O O Si O O Si O Si Si O O O Si Si Si Si O Si Si O Si O O O Si Si O O O O O O O O O O Hf O O O Hf Hf Hf O O O Hf O O O O Hf Hf Hf Hf O Hf Hf O O O O O Hf Hf O O O Hf Hf Hf O O O O O O O Hf O O O O O O O Hf O O Hf Hf Hf O O Hf O O O O Hf O O O O O O Hf Gd O Gd Gd O O O Gd Gd O O Gd O Gd Gd O O O O O", "tags": "10011101111111000001100011010111011110101011100001010001110100000111000122221112212121111111212211222121222122221112111221121212211122112211221211111111111111111111", "positions_angstrom": [[5.113, 0.061, 11.91], [4.524, 10.298, 5.665], [1.972, 4.996, 6.211], [3.174, 0.059, 9.53], [1.922, 2.475, 11.539], [6.429, 1.56, 15.723], [3.104, 3.962, 6.782], [10.195, 6.436, 11.791], [5.795, 9.269, 11.179], [1.348, 8.76, 9.439], [8.318, 8.082, 15.109], [2.034, 9.842, 10.399], [5.556, 1.238, 14.373], [8.113, 3.498, 10.741], [4.598, 0.019, 7.303], [3.506, 0.895, 5.002], [0.924, 6.164, 6.677], [7.426, 4.479, 6.058], [9.435, 8.549, 8.375], [1.124, 6.611, 12.516], [7.322, 9.2, 11.536], [1.912, 10.171, 6.607], [0.801, 6.593, 8.246], [9.848, 1.529, 6.01], [2.506, 9.058, 11.712], [8.168, 6.687, 14.238], [3.828, 8.836, 5.441], [0.002, 2.903, 9.702], [4.62, 3.964, 6.114], [3.021, 4.677, 12.112], [4.319, 3.248, 10.17], [0.122, 7.8, 9.116], [3.237, 8.404, 7.96], [9.699, 1.762, 11.921], [8.996, 6.69, 12.835], [4.689, 5.874, 10.001], [5.514, 1.36, 12.774], [7.57, 10.186, 7.259], [8.663, 3.604, 13.4], [2.565, 8.672, 6.485], [0.823, 0.381, 10.721], [9.697, 3.078, 6.416], [8.321, 2.726, 12.144], [3.815, 6.847, 13.554], [5.304, 7.487, 13.531], [2.15, 1.126, 5.885], [9.974, 0.565, 7.323], [9.91, 5.659, 6.293], [6.497, 2.114, 6.646], [4.694, 4.529, 9.166], [7.138, 0.727, 6.075], [0.511, 1.973, 10.918], [8.919, 4.444, 6.764], [8.658, 4.427, 8.383], [4.135, 9.626, 8.588], [9.318, 4.052, 9.818], [5.305, 9.152, 9.619], [3.403, 3.267, 11.5], [6.092, 4.233, 8.261], [4.238, 2.388, 12.612], [2.488, 2.455, 6.781], [8.942, 10.105, 8.141], [6.124, 3.7, 6.717], [1.508, 7.546, 6.003], [8.492, 1.073, 5.23], [10.04, 5.185, 10.756], [8.793, 0.172, 9.622], [10.01, 7.657, 10.665], [3.309, 4.565, 8.247], [6.03, 0.002, 5.129], [0.724, 1.404, 5.153], [7.015, 1.78, 12.294], [3.595, 2.691, 22.18], [5.345, 3.807, 22.461], [0.098, 5.217, 21.979], [5.338, 5.178, 23.93], [5.423, 8.683, 14.591], [7.08, 8.208, 19.774], [7.124, 5.052, 19.858], [7.098, 1.224, 23.571], [7.096, 10.468, 21.989], [8.711, 3.736, 20.273], [1.844, 10.428, 23.943], [9.378, 3.466, 15.289], [7.093, 7.941, 22.172], [8.289, 6.548, 19.246], [1.678, 9.328, 20.395], [9.802, 9.162, 17.317], [9.191, 10.079, 15.583], [3.521, 9.539, 19.666], [2.571, 7.635, 17.286], [5.36, 2.387, 18.868], [3.584, 5.218, 21.979], [1.465, 3.989, 17.914], [8.849, 3.806, 22.464], [8.842, 5.181, 23.931], [9.733, 1.494, 15.535], [5.696, 6.485, 19.804], [8.851, 10.428, 23.941], [5.346, 10.429, 23.944], [5.343, 9.059, 22.471], [3.79, 5.426, 19.83], [3.592, 10.467, 21.987], [5.351, 9.102, 20.333], [0.098, 2.691, 22.182], [3.589, 6.469, 23.565], [1.846, 3.808, 22.468], [0.024, 9.831, 19.248], [0.097, 10.469, 21.983], [0.092, 7.943, 22.175], [5.349, 2.371, 23.99], [1.838, 7.622, 23.994], [10.159, 1.207, 19.01], [2.58, 0.438, 14.822], [2.158, 2.497, 16.825], [3.597, 1.222, 23.571], [5.328, 3.862, 20.36], [8.883, 9.07, 20.207], [2.033, 4.289, 19.81], [1.848, 2.371, 23.998], [5.343, 7.619, 23.993], [1.724, 7.862, 15.431], [6.908, 3.884, 18.226], [7.09, 6.472, 23.56], [0.761, 3.978, 14.692], [7.088, 5.217, 21.975], [5.7, 8.13, 16.502], [8.844, 9.059, 22.467], [0.098, 1.22, 23.571], [5.208, 1.842, 16.819], [3.677, 4.238, 15.064], [8.697, 2.533, 18.748], [7.1, 2.692, 22.177], [8.839, 7.621, 23.992], [6.687, 6.396, 16.667], [3.092, 7.232, 19.231], [1.841, 9.059, 22.468], [3.591, 7.942, 22.181], [7.249, 2.958, 15.683], [3.905, 0.953, 19.095], [1.842, 5.179, 23.941], [8.847, 2.372, 23.998], [7.054, 1.436, 19.031], [0.091, 6.473, 23.564], [2.174, 5.781, 14.635], [10.138, 9.752, 13.752], [3.277, 6.706, 11.382], [3.148, 0.578, 16.937], [4.155, 6.756, 16.419], [6.579, 6.472, 13.8], [7.12, 8.624, 17.878], [5.369, 4.668, 16.393], [2.437, 2.61, 14.526], [9.928, 3.718, 17.455], [4.11, 4.258, 18.157], [9.236, 9.874, 11.547], [1.586, 5.79, 17.107], [1.76, 9.242, 13.829], [8.732, 7.015, 17.141], [7.317, 0.225, 15.945], [8.828, 5.598, 15.271], [4.252, 9.11, 17.554], [1.868, 9.55, 17.992], [5.2, 7.934, 11.935]]}, "structure_after_r2SCAN": {"cell_angstrom": [10.5, 10.5, 29.0], "elements": "O Si O O O Si Si Si Si O O Si O O O O Si O O O O O O Si O Si O O O O O Si O O O O Si O O Si O O Si O Si Si O O O Si Si Si Si O Si Si O Si O O O Si Si O O O O O O O O O O Hf O O O Hf Hf Hf O O O Hf O O O O Hf Hf Hf Hf O Hf Hf O O O O O Hf Hf O O O Hf Hf Hf O O O O O O O Hf O O O O O O O Hf O O Hf Hf Hf O O Hf O O O O Hf O O O O O O Hf Gd O Gd Gd O O O Gd Gd O O Gd O Gd Gd O O O O O", "tags": "10011101111111000001100011010111011110101011100001010001110100000111000122221112212121111111212211222121222122221112111221121212211122112211221211111111111111111111", "positions_angstrom": [[5.083, -0.068, 11.838], [4.524, 10.298, 5.665], [1.972, 4.996, 6.211], [3.181, 0.064, 9.528], [1.9, 2.447, 11.527], [6.348, 1.306, 15.677], [3.104, 3.962, 6.782], [10.157, 6.377, 11.776], [5.767, 9.133, 11.139], [1.27, 8.891, 9.279], [8.223, 7.91, 15.064], [2.007, 9.825, 10.346], [5.542, 1.034, 14.282], [8.063, 3.434, 10.703], [4.598, 0.019, 7.303], [3.506, 0.895, 5.002], [0.924, 6.164, 6.677], [7.426, 4.479, 6.058], [9.435, 8.549, 8.375], [1.069, 6.512, 12.532], [7.301, 9.033, 11.442], [1.912, 10.171, 6.607], [0.801, 6.593, 8.246], [9.848, 1.529, 6.01], [2.449, 8.917, 11.58], [8.096, 6.524, 14.188], [3.828, 8.836, 5.441], [-0.028, 2.857, 9.688], [4.62, 3.964, 6.114], [3.031, 4.6, 12.089], [4.308, 3.203, 10.132], [0.126, 7.812, 9.1], [3.237, 8.404, 7.96], [9.679, 1.751, 11.921], [8.923, 6.602, 12.775], [4.741, 5.838, 10.001], [5.497, 1.221, 12.7], [7.57, 10.186, 7.259], [8.476, 3.508, 13.389], [2.565, 8.672, 6.485], [0.826, 0.358, 10.77], [9.697, 3.078, 6.416], [8.25, 2.648, 12.104], [3.732, 6.743, 13.514], [5.238, 7.347, 13.514], [2.15, 1.126, 5.885], [9.974, 0.565, 7.323], [9.91, 5.659, 6.293], [6.497, 2.114, 6.646], [4.701, 4.5, 9.167], [7.138, 0.727, 6.075], [0.486, 1.944, 10.918], [8.919, 4.444, 6.764], [8.658, 4.427, 8.383], [4.135, 9.626, 8.588], [9.283, 4.002, 9.811], [5.282, 9.06, 9.579], [3.407, 3.192, 11.478], [6.092, 4.233, 8.261], [4.248, 2.264, 12.532], [2.488, 2.455, 6.781], [8.942, 10.105, 8.141], [6.124, 3.7, 6.717], [1.508, 7.546, 6.003], [8.492, 1.073, 5.23], [10.004, 5.135, 10.738], [8.798, 0.183, 9.617], [10.096, 7.625, 10.661], [3.309, 4.565, 8.247], [6.03, 0.002, 5.129], [0.724, 1.404, 5.153], [7.007, 1.607, 12.198], [3.421, 2.267, 22.079], [5.171, 3.384, 22.36], [-0.076, 4.794, 21.879], [5.164, 4.755, 23.829], [5.348, 8.492, 14.63], [6.918, 7.846, 19.737], [6.953, 4.69, 19.795], [6.924, 0.801, 23.47], [6.921, 10.044, 21.888], [8.529, 3.359, 20.18], [1.67, 10.005, 23.842], [9.263, 3.256, 15.253], [6.918, 7.518, 22.071], [8.102, 6.199, 19.219], [1.522, 8.946, 20.326], [9.672, 8.928, 17.292], [9.1, 9.843, 15.57], [3.369, 9.236, 19.635], [2.448, 7.33, 17.277], [5.22, 2.05, 18.78], [3.409, 4.795, 21.879], [1.33, 3.686, 17.828], [8.674, 3.383, 22.363], [8.668, 4.758, 23.83], [9.607, 1.281, 15.425], [5.515, 6.103, 19.709], [8.676, 10.005, 23.84], [5.171, 10.006, 23.843], [5.168, 8.636, 22.37], [3.628, 5.061, 19.766], [3.418, 10.043, 21.886], [5.173, 8.702, 20.259], [-0.077, 2.268, 22.081], [3.414, 6.046, 23.464], [1.671, 3.385, 22.367], [-0.129, 9.537, 19.26], [-0.077, 10.045, 21.882], [-0.083, 7.519, 22.074], [5.175, 1.948, 23.89], [1.663, 7.198, 23.894], [9.987, 0.903, 18.94], [2.487, 0.137, 14.72], [1.99, 2.185, 16.733], [3.422, 0.798, 23.47], [5.164, 3.487, 20.275], [8.734, 8.7, 20.125], [1.862, 3.934, 19.711], [1.674, 1.948, 23.897], [5.169, 7.195, 23.892], [1.614, 7.623, 15.439], [6.737, 3.557, 18.156], [6.916, 6.048, 23.459], [0.615, 3.742, 14.603], [6.914, 4.794, 21.875], [5.562, 7.804, 16.499], [8.669, 8.636, 22.366], [-0.077, 0.797, 23.47], [5.091, 1.552, 16.733], [3.565, 3.93, 14.965], [8.532, 2.216, 18.629], [6.925, 2.269, 22.076], [8.664, 7.198, 23.891], [6.59, 6.109, 16.564], [2.918, 6.849, 19.18], [1.667, 8.636, 22.367], [3.416, 7.519, 22.08], [7.172, 2.704, 15.664], [3.78, 0.633, 19.042], [1.668, 4.756, 23.841], [8.672, 1.948, 23.897], [6.909, 1.114, 18.917], [-0.083, 6.05, 23.464], [2.103, 5.537, 14.607], [10.051, 9.557, 13.736], [3.232, 6.628, 11.324], [3.009, 0.244, 16.861], [4.015, 6.446, 16.355], [6.512, 6.325, 13.715], [6.974, 8.295, 17.853], [5.255, 4.355, 16.34], [2.266, 2.318, 14.441], [9.776, 3.449, 17.365], [3.931, 3.912, 18.084], [9.182, 9.84, 11.582], [1.455, 5.488, 17.04], [1.667, 8.922, 13.752], [8.649, 6.76, 17.132], [7.246, -0.011, 15.928], [8.771, 5.424, 15.198], [4.114, 8.762, 17.552], [1.74, 9.239, 17.973], [5.148, 7.841, 11.932]]}, "run_times": ["melt and quench of 2 cells with the learned potential PET-MAD, 64 runs (164 atoms): 2,354 to 4,982 s each on 4 vCPUs (AMD EPYC, Intel Xeon).", "r²SCAN relaxation in VASP, 128 runs (164 atoms): 1,077 to 14,718 s each on 16 vCPUs (AMD EPYC, Intel Xeon).", "HSE06 single point in VASP, 4 runs (164 atoms): 1,086 to 1,858 s each on 16 vCPUs (AMD EPYC)."]}